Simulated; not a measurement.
{"material": "amorphous SiO₂/largely crystalline HfO₂ with an oxide layer of 75% Ti and 25% Tc", "family": "dipole layers between amorphous silica and largely crystalline hafnia", "design": {"dopant": "Tc", "codopant": "Ti", "share": 75}, "added_cations_1e14_per_cm2": {"Tc": 1.81, "Ti": 5.44}, "method": "Learned potentials made this structure. NEP89 quenched the two films, and PET-MAD relaxed them, and then, with every mass set to 25 u, melted the middle of the stack at 5000 K, held it at 3200 K for 4.5 ps, cooled it to 1400 K in 9 ps and then to 100 K, and relaxed it. r²SCAN at 500 eV (PAW, Γ point, dipole correction) then relaxed it for up to 12 steps, towards 0.12 eV/Å. Atoms tagged 0 stayed where the potentials put them, and those tagged 2 moved as one body. The undoped stacks' and crystalline oxides' values were calculated beforehand in the DFT code, with the same PAW files. A threshold shift is the vacuum step of a blank, which is the same stack with a layer of HfO₂, less this stack's. In trials with Tc alone, no chain of bonds joined the silica to the hafnia in 8 of 11 cells. The shift of such a cell is that of two separate faces with the oxide between them, and not of a bonded gate stack.", "check_against_measurements": "This method missed its check: for six elements, differences between mean shifts were 0.32 V off, where 0.25 was allowed and predicting no change gives 0.44. That supports a large change's direction, and not its size. The other quantities are unchecked. No measured shift was compared for Tc. Measured with Ti alone, in other stacks: about +0.25 V for 1 nm of its oxide (Maeng et al., Applied Physics Letters 96, 082905, 2010).", "limits": "There is no silicon channel, gate metal or fixed charge, and the layer was put at the interface by hand. The potentials have no explicit long-range electrostatics. PET-MAD's energies favour large dipoles more than r²SCAN's do, so it probably exaggerates differences between layers. The slab's free faces can set its gap. The melt's height is fixed by an assumed volume for each oxide, which the added thickness mostly repeats.", "note": "This is one small glass. Its step scatters from glass to glass by 0.6 to 1.2 V, depending on the layer, so only the mean of many is a prediction. A state's shares are as the DFT code divides it among the atoms, and another division would give other shares.", "zero_of_the_shifts": "The blank only adds HfO₂ to HfO₂, which should shift nothing, yet its vacuum step lies 0.26 ± 0.05 V from that of the stack with no layer, for an unknown cause. So the zero of these shifts is unsure by about that much, and those from the blank were mostly more negative than the measured ones.", "threshold_shift_of_all_cells_V": {"mean": -0.349, "standard_error": 0.079, "cells": 114, "mean_from_the_stack_with_no_layer": -0.101}, "r2SCAN": {"vacuum_step_hafnia_less_silica_eV": -1.417, "slab_gap_eV": 1.009, "highest_filled_state_shares": {"Si": 0.0, "O": 0.94, "Hf": 0.05, "Ti": 0.0, "Tc": 0.0}, "lowest_empty_state_shares": {"Si": 0.0, "O": 0.46, "Hf": 0.02, "Ti": 0.04, "Tc": 0.48}, "threshold_shift_V": -0.604, "largest_force_left_eV_per_angstrom": 0.432, "dopants": {"Tc": {"effective_coordination_number": 3.98, "oxygen_bond_angstrom": 1.733, "share_of_its_oxygens_on_Si": 0.0, "share_of_its_oxygens_on_Hf": 0.44}, "Ti": {"effective_coordination_number": 4.49, "oxygen_bond_angstrom": 1.889, "share_of_its_oxygens_on_Si": 0.04, "share_of_its_oxygens_on_Hf": 0.74}}, "Si_O_Si_bridges": 47, "oxygens_on_one_Si": 2, "O_O_bonds": 0}, "structure_from_the_learned_potentials": {"cell_angstrom": [10.5, 10.5, 30.0], "elements": "Si O O Si O O Si O O O O O O O O O O O Si Si O Si O O O O Si Si O O Si O O Si Si O Si O Si Si O O O O Si Si O O O O O O O Si Si O O O Si Si Si O O Si O O O Si O O O Si O Hf Hf O Hf O O O Hf O O Hf O O O O O O Hf Hf Hf O O O O Hf O Hf Hf O O Hf Hf O O Hf O Hf Hf O Hf O Hf O Hf O O O O O Hf O O Hf O O O Hf O O O O O O O O O O O Hf O Hf Ti O O O Ti Ti Ti O O O O Tc O O O O O Tc O Ti O O O Ti O O O", "tags": "110110010111001001101111011001000100010100000111100100100011011010001010111222122112212221121211222211121221122221121111221122121121211221221112111111111111111111111111111", "positions_angstrom": [[4.13, 9.914, 11.62], [3.662, 6.782, 9.84], [6.627, 9.704, 5.539], [9.383, 2.193, 11.922], [7.969, 5.892, 12.491], [6.718, 4.893, 7.733], [4.509, 2.993, 8.446], [5.891, 2.907, 9.282], [7.6, 8.615, 7.831], [0.097, 1.124, 12.324], [5.394, 6.008, 11.703], [7.046, 9.932, 10.17], [5.556, 5.339, 5.396], [1.045, 4.351, 6.057], [4.07, 9.836, 10.007], [8.348, 3.036, 8.396], [1.243, 9.675, 5.67], [7.406, 4.735, 10.315], [1.211, 6.068, 11.297], [0.204, 8.68, 6.446], [4.22, 8.345, 12.031], [7.079, 0.041, 11.69], [2.75, 0.126, 12.155], [0.937, 7.357, 10.319], [4.457, 6.346, 7.515], [7.957, 1.427, 11.715], [4.013, 6.847, 11.428], [7.862, 9.688, 6.616], [9.864, 2.401, 6.359], [1.304, 4.706, 10.422], [4.021, 10.445, 8.556], [7.293, 3.114, 5.948], [2.915, 6.08, 5.423], [0.882, 3.206, 10.0], [3.371, 5.82, 8.578], [4.822, 3.277, 6.867], [7.117, 3.914, 8.977], [9.893, 2.85, 10.525], [1.555, 5.878, 6.312], [6.963, 6.018, 11.212], [3.652, 4.265, 8.996], [3.831, 10.454, 5.435], [1.917, 5.953, 7.893], [3.85, 1.557, 8.645], [6.113, 4.17, 6.394], [1.396, 0.683, 11.403], [7.055, 7.295, 10.199], [0.04, 5.834, 12.366], [5.478, 0.219, 12.07], [1.891, 1.73, 6.288], [5.171, 9.845, 7.574], [1.844, 2.054, 10.638], [8.015, 0.734, 7.104], [0.844, 2.901, 6.793], [9.288, 5.118, 13.121], [9.223, 9.119, 5.938], [2.683, 10.059, 7.72], [0.941, 3.118, 8.406], [0.281, 8.705, 9.671], [7.701, 8.606, 9.489], [2.395, 0.167, 6.233], [2.636, 6.267, 12.081], [2.769, 4.212, 14.02], [8.362, 2.306, 6.925], [0.934, 10.012, 10.374], [4.749, 7.971, 5.516], [0.517, 7.113, 6.055], [4.431, 6.442, 5.901], [9.221, 8.613, 10.012], [0.293, 8.938, 8.054], [9.209, 3.486, 12.899], [5.069, 9.499, 5.975], [10.026, 7.573, 20.81], [6.135, 2.018, 20.424], [8.768, 7.299, 19.317], [3.648, 9.135, 22.785], [4.765, 7.387, 23.074], [6.13, 0.384, 24.546], [2.61, 3.387, 20.102], [3.646, 5.64, 22.785], [4.763, 0.386, 23.071], [2.323, 7.683, 20.849], [10.19, 0.348, 20.819], [7.429, 9.129, 24.174], [3.648, 2.138, 22.783], [9.962, 5.741, 18.403], [8.898, 5.633, 22.785], [6.174, 2.13, 22.587], [8.573, 0.38, 24.596], [8.633, 1.01, 14.707], [10.5, 5.418, 16.465], [2.18, 9.134, 24.178], [5.406, 2.078, 16.848], [3.324, 3.888, 24.598], [5.357, 7.304, 16.714], [5.428, 3.864, 21.001], [8.573, 3.878, 24.595], [4.763, 3.888, 23.071], [8.578, 7.382, 24.602], [7.425, 2.129, 24.172], [0.448, 9.004, 16.828], [4.857, 7.406, 20.937], [6.82, 2.79, 15.64], [2.177, 2.136, 24.173], [9.325, 3.979, 19.282], [0.881, 3.886, 24.547], [8.9, 9.129, 22.785], [0.929, 9.038, 20.388], [0.038, 2.201, 18.967], [10.017, 7.381, 23.077], [10.013, 3.881, 23.072], [0.928, 9.125, 22.594], [7.428, 5.63, 24.174], [8.225, 6.731, 16.771], [5.994, 9.125, 20.383], [3.329, 7.388, 24.604], [1.293, 2.074, 20.566], [7.081, 8.718, 18.472], [4.453, 8.925, 18.839], [4.978, 0.396, 20.933], [6.176, 9.128, 22.59], [6.136, 7.382, 24.548], [3.34, 4.307, 18.541], [6.519, 5.676, 14.755], [6.131, 3.884, 24.546], [2.177, 5.636, 24.177], [8.002, 2.498, 19.673], [0.924, 2.13, 22.59], [2.436, 1.76, 17.779], [8.947, 0.648, 19.095], [6.175, 5.631, 22.589], [1.948, 8.652, 18.57], [0.926, 5.63, 22.592], [10.305, 3.727, 20.939], [10.054, 0.664, 17.094], [3.324, 0.387, 24.596], [8.897, 2.129, 22.782], [1.625, 4.084, 16.783], [0.886, 7.381, 24.553], [0.882, 0.386, 24.547], [4.686, 5.716, 19.104], [6.092, 5.739, 20.535], [7.319, 7.53, 20.658], [10.014, 0.38, 23.072], [3.289, 7.301, 19.439], [9.526, 3.366, 16.996], [6.853, 9.342, 15.67], [2.152, 0.289, 19.897], [0.771, 2.047, 17.137], [8.334, 2.044, 16.165], [5.899, 9.117, 17.174], [2.107, 10.059, 16.589], [1.312, 2.188, 15.236], [7.766, 9.542, 12.775], [4.763, 0.165, 17.152], [2.793, 3.188, 15.317], [9.835, 9.09, 18.68], [4.078, 3.778, 16.624], [9.736, 9.015, 15.226], [7.848, 5.331, 19.645], [9.552, 5.293, 14.709], [6.644, 6.118, 16.358], [7.421, 1.127, 17.481], [8.282, 9.759, 14.537], [6.45, 4.74, 17.309], [2.308, 5.965, 18.655], [7.383, 0.15, 20.215], [3.005, 10.291, 18.156], [5.138, 2.576, 18.741], [0.822, 7.144, 16.363], [3.991, 1.932, 15.105]]}, "structure_after_r2SCAN": {"cell_angstrom": [10.5, 10.5, 30.0], "elements": "Si O O Si O O Si O O O O O O O O O O O Si Si O Si O O O O Si Si O O Si O O Si Si O Si O Si Si O O O O Si Si O O O O O O O Si Si O O O Si Si Si O O Si O O O Si O O O Si O Hf Hf O Hf O O O Hf O O Hf O O O O O O Hf Hf Hf O O O O Hf O Hf Hf O O Hf Hf O O Hf O Hf Hf O Hf O Hf O Hf O O O O O Hf O O Hf O O O Hf O O O O O O O O O O O Hf O Hf Ti O O O Ti Ti Ti O O O O Tc O O O O O Tc O Ti O O O Ti O O O", "tags": "110110010111001001101111011001000100010100000111100100100011011010001010111222122112212221121211222211121221122221121111221122121121211221221112111111111111111111111111111", "positions_angstrom": [[4.018, 9.949, 11.592], [3.596, 6.804, 9.837], [6.627, 9.704, 5.539], [9.285, 2.232, 11.871], [7.875, 5.94, 12.469], [6.718, 4.893, 7.733], [4.509, 2.993, 8.446], [5.892, 2.906, 9.282], [7.6, 8.615, 7.831], [-0.013, 1.155, 12.282], [5.321, 6.046, 11.662], [6.908, 9.995, 10.032], [5.556, 5.339, 5.396], [1.045, 4.351, 6.057], [3.966, 9.805, 9.991], [8.348, 3.036, 8.396], [1.243, 9.675, 5.67], [7.367, 4.773, 10.3], [1.13, 6.089, 11.314], [0.204, 8.68, 6.446], [4.161, 8.389, 12.039], [6.914, 0.127, 11.53], [2.638, 0.134, 12.15], [0.821, 7.384, 10.357], [4.457, 6.346, 7.515], [7.876, 1.449, 11.594], [3.94, 6.888, 11.422], [7.862, 9.688, 6.616], [9.864, 2.401, 6.359], [1.275, 4.749, 10.41], [4.021, 10.445, 8.556], [7.293, 3.114, 5.948], [2.915, 6.08, 5.423], [0.85, 3.249, 9.994], [3.371, 5.82, 8.578], [4.822, 3.277, 6.867], [7.117, 3.914, 8.977], [9.85, 2.93, 10.519], [1.555, 5.878, 6.312], [6.89, 6.057, 11.18], [3.652, 4.265, 8.996], [3.831, 10.454, 5.435], [1.917, 5.953, 7.893], [3.85, 1.557, 8.645], [6.113, 4.17, 6.394], [1.304, 0.713, 11.381], [7.001, 7.342, 10.187], [-0.034, 5.792, 12.385], [5.331, 0.359, 11.951], [1.891, 1.73, 6.288], [5.171, 9.845, 7.574], [1.786, 2.09, 10.658], [8.015, 0.734, 7.104], [0.844, 2.901, 6.793], [9.16, 5.142, 13.113], [9.223, 9.119, 5.938], [2.683, 10.059, 7.72], [0.941, 3.118, 8.406], [0.213, 8.736, 9.669], [7.641, 8.648, 9.47], [2.395, 0.167, 6.233], [2.56, 6.321, 12.091], [2.067, 3.853, 13.658], [8.362, 2.306, 6.925], [0.872, 10.055, 10.34], [4.749, 7.971, 5.516], [0.517, 7.113, 6.055], [4.431, 6.442, 5.901], [9.149, 8.729, 10.019], [0.293, 8.938, 8.054], [9.06, 3.496, 12.886], [5.069, 9.499, 5.975], [8.996, 7.608, 20.488], [5.165, 2.058, 20.111], [7.741, 7.35, 18.967], [2.609, 9.163, 22.442], [3.726, 7.415, 22.73], [5.091, 0.412, 24.203], [1.619, 3.475, 19.768], [2.607, 5.668, 22.442], [3.724, 0.414, 22.728], [1.262, 7.542, 20.431], [9.184, 0.377, 20.505], [6.39, 9.157, 23.831], [2.609, 2.166, 22.44], [9.042, 5.843, 18.106], [7.859, 5.661, 22.442], [5.135, 2.158, 22.244], [7.534, 0.408, 24.253], [7.873, 1.029, 14.466], [10.212, 5.628, 16.475], [1.141, 9.162, 23.835], [4.67, 2.074, 16.531], [2.285, 3.916, 24.254], [4.382, 7.244, 16.333], [4.414, 3.891, 20.657], [7.534, 3.906, 24.252], [3.724, 3.916, 22.728], [7.538, 7.41, 24.259], [6.386, 2.157, 23.829], [-0.424, 9.115, 16.613], [3.827, 7.426, 20.578], [6.0, 2.857, 15.224], [1.138, 2.164, 23.83], [8.343, 4.028, 18.922], [-0.158, 3.914, 24.204], [7.86, 9.157, 22.442], [-0.102, 9.042, 20.095], [-0.908, 2.221, 18.683], [8.978, 7.409, 22.734], [8.974, 3.909, 22.729], [-0.111, 9.153, 22.251], [6.389, 5.658, 23.831], [7.187, 6.967, 16.715], [4.952, 9.164, 20.035], [2.29, 7.416, 24.261], [0.324, 2.143, 20.268], [6.014, 8.857, 18.134], [3.387, 8.856, 18.502], [3.955, 0.438, 20.552], [5.137, 9.156, 22.247], [5.097, 7.41, 24.204], [2.463, 4.158, 18.141], [5.997, 5.797, 14.469], [5.092, 3.912, 24.202], [1.138, 5.664, 23.834], [7.034, 2.551, 19.373], [-0.115, 2.158, 22.246], [1.596, 1.856, 17.564], [7.975, 0.69, 18.807], [5.136, 5.659, 22.246], [0.914, 8.689, 18.294], [-0.114, 5.658, 22.248], [9.299, 3.771, 20.588], [9.23, 0.682, 16.821], [2.284, 0.415, 24.253], [7.858, 2.157, 22.438], [0.945, 3.938, 16.436], [-0.153, 7.409, 24.209], [-0.157, 0.414, 24.204], [3.637, 5.691, 18.77], [5.077, 5.763, 20.194], [6.279, 7.571, 20.276], [8.974, 0.408, 22.729], [2.242, 7.239, 19.031], [8.776, 3.398, 16.72], [5.784, 9.476, 15.335], [1.154, 0.317, 19.628], [-0.12, 2.092, 16.898], [7.534, 2.208, 15.782], [4.845, 9.114, 16.819], [1.258, 10.172, 16.368], [0.505, 2.047, 14.96], [7.437, 9.51, 12.589], [3.906, 0.235, 17.05], [2.038, 2.907, 15.017], [8.831, 9.141, 18.4], [3.314, 3.698, 16.205], [8.681, 8.935, 15.191], [6.867, 5.371, 19.319], [9.296, 5.336, 14.705], [5.786, 6.168, 16.084], [6.604, 1.3, 17.119], [7.393, 9.786, 14.392], [5.615, 4.738, 16.971], [1.325, 5.889, 17.963], [6.379, 0.199, 19.882], [2.084, 10.351, 17.955], [4.238, 2.665, 18.385], [0.225, 7.391, 15.986], [3.244, 1.662, 14.85]]}, "run_times": ["melt and quench of 2 cells with the learned potential PET-MAD, 64 runs (171 atoms): 2,274 to 5,690 s each on 4 vCPUs (AMD EPYC, Intel Xeon).", "r²SCAN relaxation, 128 runs (171 atoms): 137 to 883 s each on 16 vCPUs (AMD EPYC, Intel Xeon).", "HSE06 single point, 3 runs (171 atoms): 1,009 to 1,162 s each on 16 vCPUs (AMD EPYC)."]}